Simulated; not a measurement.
{"formula": "CaW(PO4)2", "space_group": "C2/m", "property": "band gap", "method": {"name": "HSE06, without phonons or spin–orbit coupling", "program": "dft", "known_error": "In our one test on a magnet of a 4d or 5d metal HSE06's gap was about 2 eV wider than the measured one, and in 44 magnetic insulators of 3d metals it missed by 0.7 eV on average."}, "notes": ["Those differ slightly, which adds to the error of any difference between the runs, and can by itself fail a check.", "Whether the gap is direct is judged in the zone of the magnetic cell, which is twice as large as the crystal's primitive cell and folds its bands.", "Spin–orbit coupling, which is left out, may change this gap.", "An atomic sphere holds only a third to three quarters of a 4d or 5d ion's spin.", "The remaining notes are on the crystal's structure and ground state.", "The gap in r²SCAN+U may be too narrow, but a U on Mo or W can also open a gap in a crystal that is really a metal.", "The magnetic orders were compared without spin–orbit coupling, which is strong on W, and can change which is lowest.", "r²SCAN+U can choose the wrong magnetic order, or give one to a crystal that really has none."], "caution": "Some of these results are doubtful; see the notes after them.", "structure": {"cell": {"a": 7.986, "b": 5.323, "c": 7.121, "beta": 91.7}, "sites": [["Ca", "2a", 0, 0, 0], ["W", "2c", 0, 0, 0.5], ["P", "4i", 0.3624, 0, 0.731], ["O", "4i", 0.2431, 0, 0.5558], ["O", "4i", 0.2803, 0, 0.917], ["O", "8j", 0.0273, 0.2601, 0.2859]], "relaxed_in": "r²SCAN+U (U = 3 eV on W)", "starting_structure": "a guess, made by putting other elements into a known structure and scaling its cell"}, "values": {"band_gap_eV": 1.87, "gap_type": "direct", "least_direct_gap_eV": 1.87, "band_gap_with_spin_orbit_eV": null, "sizes_of_the_largest_moments_within_atomic_spheres_μB": {"W": 0.91}}, "ground_state": {"method": "r²SCAN+U", "program": "dft", "energy_above_hull_meV_per_atom": 5, "band_gap_eV": 2.07, "band_gap_with_spin_orbit_eV": 2.1, "magnetic_order": "antiferromagnetic"}, "notes_on_the_results": {"notes": ["HSE06 can hold up moments and open a false gap in a compound of a 4d or 5d metal that is really a metal, as many ruthenates and molybdates are.", "HSE06 with spin–orbit coupling isn't set up here for magnets. The change that the coupling makes in r²SCAN+U would leave a gap of 1.91 eV, but what it does to this partly filled shell there needn't hold in HSE06.", "The remaining notes are on the crystal's structure and ground state.", "The lowest calculated mixture of competing phases rests on the fitted energy of W, with which that metal's compounds are usually off by 0.1 eV for each of its atoms, and seldom by over 0.3. Alloys and other metal-rich compounds of W are left out in r²SCAN+U, and one of them might lower the mixture."]}, "run_times": {"this_property": ["HSE06 single point (24 atoms, 32 k-points, spin-polarised): 45 s on 16 vCPUs (AMD EPYC).", "PBEsol+U single point, 2 runs (24 atoms, 12 k-points, spin-polarised): 10 to 11 s each on 4 vCPUs (AMD EPYC).", "PBEsol+U search for the lowest filling of the orbitals (24 atoms, 12 k-points, spin-polarised, light settings): 55 s on 4 vCPUs (AMD EPYC).", "HSE06 single point (24 atoms, 32 k-points, spin-polarised): 5.8 min on 16 vCPUs (AMD EPYC).", "Together these used 1.8 vCPU-hours."]}}